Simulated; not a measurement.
{"formula": "MnTe2", "space_group": "Pa-3", "property": "surface energy and work function", "of": {"face": "(2 1 0)", "terminations": ["Mn, with Te at 1.08 Å beneath it as cut", "Te, with Te at 0.11 Å and Mn at 0.47 Å beneath it as cut"]}, "method": {"name": "r²SCAN+rVV10 on a slab", "program": "dft", "known_error": "In our r²SCAN tests on four faces of Fe and Ni, work functions were 0.25 to 1.0 eV too low, and Fe's mean surface energy matched measurement; other magnets' are untested."}, "notes": ["The slab was started in the crystal's magnetic order, and no other was tried at the face.", "The surface stress is rough: in our test on one face of a metal, it went from 0.8 to 1.9 N/m with the mesh and the thickness.", "The moments are sizes, for each element's outermost atoms, however deep those lie. Each is within a sphere whose radius is about 0.4 of its atom's shortest bond, so a change in that bond at the face changes the value by that alone.", "The cut breaks 9.4 Mn–Te (2.86 to 2.89 Å) and 1.9 Te–Te (2.78 Å) bonds per nm², for the two new faces together.", "The slab's two sides differ, so its energy and stress are their means, and any pair of numbers is in the order of the terminations.", "The slab is bare and stoichiometric. A learned potential (PET-OMat) chose its cut and starting positions, from which r²SCAN+rVV10 relaxed it, with its middle held. A reconstruction may have been missed, and no other thickness was tried.", "The values leave out spin–orbit coupling.", "The remaining notes are on the crystal's structure and ground state.", "r²SCAN+rVV10 can give a metal moments that are too large, or that the real one lacks, and can choose the wrong order.", "r²SCAN's large moments on Mn made several metals' volumes over 5% too large in our tests."], "caution": "Some of these results are doubtful; see the notes after them.", "structure": {"cell": {"a": 6.898}, "sites": [["Mn", "4a", 0, 0, 0], ["Te", "8c", 0.3837, 0.3837, 0.3837]], "relaxed_in": "r²SCAN+rVV10", "starting_structure": "a measured one from the Crystallography Open Database", "slab": {"atoms": 48, "thickness_A": 12.4, "surface_cell": {"a": 6.9, "b": 15.39, "gamma": 90.0}}}, "values": {"mean_surface_energy_J_per_m2": 0.58, "work_function_eV": [5.24, 5.39], "mean_tensile_surface_stress_averaged_over_directions_N_per_m": 0.9, "outer_atoms_move_out_from_slab_middle_A": [{"Mn": -1.67}, {"Te": -0.04}], "moment_within_spheres_of_topmost_atoms_μB": [{"Mn": 4.11}, {"Mn": 3.83}], "their_moment_within_spheres_in_the_crystal_μB": [{"Mn": 4.36}, {"Mn": 4.36}]}, "ground_state": {"method": "r²SCAN+rVV10", "program": "dft", "energy_above_hull_meV_per_atom": 0, "magnetic_order": "antiferromagnetic"}, "notes_on_the_results": {"notes": ["Relaxing forms new Mn–Te bonds of 2.66 Å in place of severed ones.", "It moves Mn atoms by up to 1.8 Å, so the values are of a face that has rearranged, and may no longer end as it was cut.", "Another cut of this face gives 0.56 J/m².", "The remaining notes are on the crystal's structure and ground state.", "In its magnetic order, a distortion strains the crystal by up to 0.3%, which is averaged out in the structure that is given.", "The ground state's bands, in r²SCAN+rVV10, touch or overlap only slightly, and that functional can close a real gap."]}, "run_times": {"this_property": ["The learned potential PET-OMat, first guess at the structure, which DFT may not use (12 atoms): 10 s on 4 vCPUs (AMD EPYC).", "The learned potential PET-OMat, screening and relaxations of candidate slabs, 3 runs (at most 96 atoms): from 46 s (1 face) to 3.2 min (8 faces) on 16 vCPUs, summing to 5.1 min.", "r²SCAN+rVV10 relaxation in a fixed cell, 5 runs (spin-polarised, cell with vacuum): from 1.9 min (24 atoms, 36 k-points, 5 steps) to 7.9 min (36 atoms, 24 k-points, 11 steps) on 16 vCPUs (AMD EPYC), summing to 27 min.", "r²SCAN+rVV10 single point, 8 runs (spin-polarised): from 59 s (12 atoms, 640 k-points) to 3.4 min (48 atoms, 32 k-points, cell with vacuum) on 16 vCPUs (AMD EPYC), summing to 16 min.", "r²SCAN+rVV10 single point with band energies (24 atoms, 64 k-points, bands at 16 k-points, spin-polarised, cell with vacuum): 1.9 min on 16 vCPUs (AMD EPYC).", "Together these used 14 vCPU-hours.", "These runs were for 5 cuts of its faces together."]}}